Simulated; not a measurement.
{"formula": "YOF", "space_group": "Pnma", "property": "band gap", "method": {"name": "HSE06, without phonons or spin–orbit coupling, but for the values that name the coupling", "program": "dft"}, "structure": {"cell": {"a": 10.961, "b": 3.697, "c": 4.064}, "sites": [["Y", "4c", 0.1014, 0.25, 0.2467], ["O", "4c", 0.0165, 0.25, 0.7449], ["F", "4c", 0.2736, 0.25, 0.5884]], "relaxed_in": "r²SCAN", "starting_structure": "a calculated one from the Alexandria database"}, "values": {"band_gap_eV": 6.66, "gap_type": "direct", "valence_top_at": "Γ", "conduction_bottom_at": "Γ", "least_direct_gap_eV": 6.66, "band_gap_with_spin_orbit_eV": 6.66}, "measured": ["Measured on YOF (R-3m): band gap 7.2 eV (powder)."], "ground_state": {"method": "r²SCAN", "program": "dft", "energy_above_hull_meV_per_atom": 19, "band_gap_eV": 5.62, "magnetic_order": "none"}, "notes_on_the_results": {"notes": ["Spin–orbit coupling doesn't change the gap in r²SCAN on this structure, and so is taken not to change HSE06's.", "The remaining notes are on the crystal's structure and ground state.", "The crystal lies 19 meV per atom above another structure of this formula, a measured one (COD 2106385) in space group R-3m."], "on_the_method": {"known_error": "In our tests on 19 crystals other than halides to which it gave over 6 eV, HSE06 missed the measured gap, mostly an edge of absorption, by 0.65 eV on average, and was usually too narrow."}}, "run_times": {"this_property": ["HSE06 single point with band energies (12 atoms, 36 k-points, bands at 2 k-points): 12 s on 16 vCPUs (AMD EPYC).", "r²SCAN+SOC single point with band energies (12 atoms, 60 k-points, with a search for the band edges over many further k-points): 10 s on 16 vCPUs (AMD EPYC).", "Together these used 5.9 vCPU-minutes.", "Of these, the runs added for a study of the band edges with spin–orbit coupling (methods run: r²SCAN+SOC) used 2.7 vCPU-minutes.", "A calculation may also rest on runs that weren't added for it."]}}